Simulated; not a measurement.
{"formula": "W2CoRh", "space_group": "I4/mmm", "property": "optical response and colour of a metal", "method": {"name": "r²SCAN", "program": "dft", "known_error": "In our tests on 21 metals, its reflectance near 633 nm missed the measured one by 4 percentage points in the median, but by 19 to 28 in copper, TiN and AuAl₂, and in an earlier test by 38 in VN."}, "notes": ["The spectrum is that of independent particles, without local fields or spin–orbit coupling. The free electrons' damping isn't calculated, but taken as 0.1 eV. The transitions between bands are smeared by 0.1 eV, and their lifetimes, which would smooth peaks and dips, are left out.", "A reflectance is a flat surface's at normal incidence, and the colour is that of its mirror reflection in daylight. They and ε are means over polarisations. The film is free-standing and has that mean ε, and the sunlight is AM1.5G. The sphere is far smaller than the wavelength, and a value for a range is a mean over photon energy.", "These are the figures of the magnetic order that is given, and can change much with that order. The plasma energy and colour can be far off if the moments are false.", "The lowest plasmon is taken as the first energy at which ε₁ rises through zero with an ε₂ under 2, or under 5 if that zero is sharp. The strongest peak of energy loss can lie far higher. Over 8 eV ε₁ often grazes zero, so the plasmon can be many eV wide, and another zero could have counted. Its energy hasn't been tested against measurement.", "The remaining notes are on the crystal's structure and ground state.", "r²SCAN puts the magnetic metals Cr, Fe and Co too low in energy beside many of their compounds, so one that has been made can seem unstable, most of all where that element is among its competing phases.", "r²SCAN can give a metal moments that are too large, or that the real one lacks, and can choose the wrong order."], "structure": {"cell": {"a": 3.807, "c": 7.661}, "sites": [["W", "4d", 0, 0.5, 0.25], ["Co", "2a", 0, 0, 0], ["Rh", "2b", 0, 0, 0.5]], "relaxed_in": "r²SCAN", "starting_structure": "a calculated one from the Alexandria database"}, "values": {"unscreened_plasma_energy_of_free_electrons_eV": 5.75, "least_unscreened_plasma_energy_over_polarisations_eV": 4.5, "polarisation_of_plasmon_and_onset": "across c", "lowest_plasmon_eV": 10.16, "interband_onset_eV": null, "reflectance_percent": {"450 nm": 60, "550 nm": 63, "633 nm": 64, "650 nm": 64}, "permittivity_at_633_nm": {"ε1": -2.8, "ε2": 38}, "interband_ε2": {"0.5 eV": 53, "0.75 eV": 52, "1 eV": 47, "1.25 eV": 46, "1.5 eV": 46, "2 eV": 37, "3 eV": 24, "5 eV": 13}, "plasmonic_quality_−ε1/ε2_at_633_nm": 0.07, "colour_CIELAB": {"L*": 84, "a*": 0, "b*": 3, "C*": 3}, "sunlight_absorbed_by_an_opaque_piece_percent": 34, "daylight_through_a_10_nm_film_percent": 12, "width_of_hyperbolic_range_eV": 0.0, "absorption_of_a_small_sphere_in_water_um2_per_um3": {"400 to 700 nm": 9.0, "700 to 1350 nm": 3.1}, "mean_interband_ε2_from_800_to_2500_nm": 49}, "ground_state": {"method": "r²SCAN", "program": "dft", "energy_above_hull_meV_per_atom": 140, "magnetic_order": "antiferromagnetic"}, "notes_on_the_results": {"notes": ["The free electrons' plasma energy is 5.75 eV (6.3 across c and 4.5 along c). The plasmon is given for light polarised across c, where the crystal conducts best. That polarisation's ε₁ first rises through zero at 1.04 eV, but with an ε₂ of 43 that is too damped to count as a plasmon. The lowest zero that is sharp, or has little loss, is the plasmon at 10.16 eV.", "For light polarised across c, the ε₂ of the transitions between bands is already over 1 at 0.3 eV, the lowest energy that is looked at, so no onset is given. A clear window, in which it stays under 1 just above the plasmon, is looked for only where the plasmon lies under 5 eV.", "At 633 nm, by axis, ε is −4.9 + 43i across c and 1.5 + 30i along c. Depending on the polarisation, it reflects 67% across c and 59% along c, a contrast of 8 points.", "The absorption of a small sphere of it in water has no strong, clear peak between 0.5 and 5 eV, but rises to 39 μm² per μm³ by 5 eV. The sphere's plasmon needs ε₁ near −3.5 and a small ε₂.", "From 1.78 eV to 3.42 eV, ε₁ is negative for one polarisation and positive for another, and that is the widest of several such stretches. But to count as hyperbolic it has to be larger in size than ε₂ in both, and no such range is 0.05 eV wide. Within that stretch it comes nearest at 2.72 eV, where ε is −5.6 + 27i across c and 3.0 + 24i along c."]}, "run_times": {"this_property": ["r²SCAN single point with independent-particle optics (8 atoms, 1,944 k-points, 139 bands, k·p interpolation between the k-points, spin-polarised): 2.2 min on 16 vCPUs (Intel Xeon)."]}}